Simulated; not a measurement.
{"property": "migration barrier of a dopant or an impurity", "host": "HfO2", "host_structure": "monoclinic", "guest": "Be", "defect": "interstitial Be", "charge": 2, "unpaired_electrons": 0, "choice_of_charge": "Only this charge was tried. It needn't be the stable one at a given Fermi level.", "definition": "The highest point of the lowest path that was found on which the guest can travel without end in at least one direction, counted from the defect's lowest form (a form is a relaxed local minimum), at a fixed charge and spin. As for diffusion in equilibrium, the path needn't pass through that form, though a guest that starts there has to get out of it first. The guest may take a host atom's site while that atom stays beside it (within 3.3 Å for the lowest form, unless the path has a lower one, and about 4.7 Å on the way, or 0.3 Å more in the larger cell). It leaves out the energy to form the defect, and any trapping at others.", "method": "Plane-wave PAW DFT in our DFT code, on the host's r²SCAN lattice, with the supercell fixed and all atoms free. Forms were relaxed from many starts and joined by climbing-image elastic bands, in r²SCAN at 420 eV, in 96 sites with one mean-value k-point. The search then went on from its low forms and hops in 240 sites with the Γ point. In all it took 98 relaxations and 68 bands in r²SCAN. r²SCAN's barrier is from single points on the deciding structures, at 520 eV with one mean-value k-point. HSE06's adds to each of those the change from r²SCAN to HSE06 in the 96-site cell, where both relaxed the forms and the bands. HSE06 had no search of its own. The barrier has no spin polarisation. Single points at 420 eV, with the searches' k-points, then tested the lowest form and the highest saddle against r²SCAN's triplet and, if that lay under 2.5 eV above, against a start with opposite spins. Warnings about magnetism can come from those. A charged cell has a uniform background, and no correction, which would nearly cancel in a barrier. There is no zero-point, thermal, spin–orbit or added dispersion term.", "known_errors": "Against measured barriers of interstitials, r²SCAN missed 13 in covalent semiconductors, mostly silicon, by 0.11 eV on average (at worst 0.75 too low); 5 of H, Li and He in TiO₂, SnO₂ and In₂O₃ by 0.42 eV on average (at worst 1.15 too low); and 10 loosely measured ones, most in nitrides, by 0.43 eV on average (at worst 1.15 too low). HSE06 did about as well. None was of a halogen or in HfO₂, ZrO₂ or Al₂O₃, and a measured barrier can include trapping or be along a harder direction. The search can miss a lower form or path. A second one, with other random starts and twice the effort, moved 3 of 97 barriers by over 0.1 eV. VASP, on the same structures, came within 0.02 eV of 18 r²SCAN barriers of closed-shell defects in hosts with a gap, on average, and 0.11 at worst.", "migration_barrier_eV": {"r2SCAN": 0.59, "HSE06": 0.6}, "r2SCAN_barrier_is_for_travel": "along [0 0 1]", "directions": {"about": "These are r²SCAN's as relaxed, and those by extent count from form A. Directions and planes are in the conventional cell, and stand for their equivalents, which together may span more dimensions than one path does. All but the lowest had a lighter search, and so are upper bounds.", "r2SCAN_barriers_by_extent_of_travel_eV": {"along [0 0 1]": 0.6, "within the (1 0 0) plane": 0.68, "in all three dimensions": 3.01}}, "path": {"about": "Structures and energies here are r²SCAN's as relaxed, before the final single points, and energies count from form A. A letter stands for all of a form's copies by symmetry, and a hop may be taken either way. Up to five of the lowest forms are listed, with those on the path. Other atoms than those named may lie well off their sites.", "forms": {"A": {"r2SCAN_energy_eV": 0.0, "is": "Be between the sites. Nearest to the guest are 4 O at 1.57 to 1.70 Å."}, "B": {"r2SCAN_energy_eV": 0.22, "is": "Be between the sites. Nearest to the guest are 4 O at 1.57 to 1.73 Å."}, "C": {"r2SCAN_energy_eV": 0.31, "is": "Be between the sites. Nearest to the guest are 4 O at 1.53 to 1.68 Å."}, "D": {"r2SCAN_energy_eV": 0.49, "is": "Be between the sites. Nearest to the guest are 3 O at 1.54 to 1.58 Å."}, "E": {"r2SCAN_energy_eV": 1.26, "is": "Be between the sites. Nearest to the guest are 4 O at 1.56 to 1.71 Å."}}, "hops": [{"hop": 1, "between": ["A", "C"], "largest_moves": "Be by 1.0 Å", "r2SCAN_energies_along_it_eV": [0.0, 0.12, 0.28, 0.38, 0.31]}, {"hop": 2, "between": ["B", "C"], "largest_moves": "Be by 1.4 Å", "r2SCAN_energies_along_it_eV": [0.22, 0.55, 0.6, 0.47, 0.31], "is_the_highest": true}, {"hop": 3, "between": ["A", "B"], "largest_moves": "Be by 0.9 Å", "r2SCAN_energies_along_it_eV": [0.0, 0.11, 0.22, 0.27, 0.22]}], "a_sequence_of_hops_that_repeats": [1, 2, 3], "at_the_highest_saddle": "Nearest to the guest are 3 O at 1.51 to 1.55 Å."}, "r2SCAN_as_relaxed_by_sites_in_the_supercell_eV": {"96": 0.6, "240": 0.6, "96, for the larger cell's form and saddle": 0.6}, "structures": {"about": "The cells are the host's r²SCAN ones. The atoms are those within 4.5 Å of the guest, in Å from it, as r²SCAN relaxed them. The saddle needn't lie beside the lowest form.", "space_group": "P2_1/c (14)", "conventional_cell_ang": [[5.114, 0.0, 0.0], [0.0, 5.182, 0.0], [-0.871, 0.0, 5.223]], "supercell_ang": [[-3.373, 10.363, -10.446], [3.373, 10.363, 10.446], [14.471, 0.0, 5.223]], "lowest_form": ["Be 0.00 0.00 0.00", "O 0.64 1.34 -0.51", "O 1.20 -1.00 0.27", "O -0.91 -0.64 -1.29", "O -1.23 -0.44 1.09", "Hf -0.45 -2.37 0.01", "Hf 2.61 0.46 -0.44", "Hf -2.69 0.50 -0.43", "Hf 0.02 0.88 -2.66", "O 1.77 -0.15 -2.32", "Hf -0.85 0.93 2.70", "O -1.51 2.00 -1.62", "O -2.03 1.95 1.01", "O 0.88 -0.19 2.91", "O 0.30 2.43 1.95", "Hf -0.46 3.10 0.05", "O 0.33 -2.84 1.90", "Hf 2.04 -1.72 2.22", "O 3.13 1.91 0.99", "O 3.58 -0.60 1.19", "O 0.78 -3.71 -0.71", "O -3.72 -1.07 0.31", "O -1.55 -3.19 -1.62", "O -2.01 -3.27 1.01", "O -3.31 -0.19 -2.31", "O -0.63 -0.59 -3.99", "Hf -2.22 -1.74 -3.06", "Hf -3.09 -1.72 2.21", "O 1.18 2.42 -3.24", "O 1.33 4.05 0.24", "O -1.92 -0.67 3.79", "O 4.08 -0.68 -1.40", "O 3.54 1.99 -1.60", "O 1.18 -2.78 -3.29"], "highest_saddle": ["Be 0.00 0.00 0.00", "O 0.57 0.34 1.36", "O 0.94 -0.50 -1.07", "O -1.54 -0.01 -0.19", "O 0.07 -2.22 0.49", "Hf -1.27 1.57 1.36", "Hf -0.75 -1.79 -1.53", "Hf 1.93 -1.33 0.82", "O 0.47 2.00 -2.06", "O 0.01 2.92 0.54", "Hf 2.26 0.99 -1.86", "O -1.34 -0.22 -2.82", "O -2.20 -0.12 2.42", "O 3.32 -0.10 -0.21", "O -2.31 2.44 -0.37", "O -2.24 -2.74 -0.44", "Hf -2.90 0.99 -1.86", "Hf -3.34 -1.20 0.81", "O 2.87 -0.19 2.40", "O 2.86 2.42 -0.42", "O -0.39 2.07 3.14", "Hf 1.36 0.97 3.40", "O 0.51 -3.17 -2.13", "Hf -0.69 3.55 -1.37", "O 2.85 -2.76 -0.42", "O 1.47 0.29 -3.70", "O 2.41 2.48 2.18", "O 0.18 -0.54 4.06", "Hf -1.09 -3.79 1.22", "O -3.97 -0.56 -1.09", "Hf -0.24 1.38 -4.00", "O 2.47 -2.72 2.22", "O -1.81 2.49 -3.01", "O -2.67 -2.65 2.19", "Hf 4.01 1.39 1.21", "O -2.77 2.59 2.27", "Hf 1.78 3.98 0.78", "O -0.36 -3.14 3.11", "Hf -1.54 -1.63 3.83"]}, "warnings_in_any_run_including_those_set_aside": {"cutoff_below_recommended": "The cutoff of 420 eV is below the recommended 500 eV.", "neb_end_point": "The first end point is at least 0.444 eV higher than another geometry on the same side of the energy maximum, so the barrier from this end point is underestimated.", "lost_moment": "An atom or the cell lost its initial magnetic moment."}, "run_times": ["a first look at one charge, with several r²SCAN relaxations side by side, in our DFT code (97 atoms): 351 s on 16 vCPUs (AMD EPYC).", "a stretch of the search, which is many r²SCAN relaxations and elastic bands, in our DFT code, 3 runs (97 to 241 atoms): 2,923 to 6,468 s each on 16 vCPUs (AMD EPYC).", "r²SCAN single point, in our DFT code, 2 runs (97 atoms): 37 to 44 s each on 16 vCPUs (AMD EPYC).", "r²SCAN single point, at the higher cutoff and on the finer mesh, in our DFT code, 3 runs (241 atoms): 121 to 148 s each on 16 vCPUs (AMD EPYC).", "relaxations in r²SCAN and then in HSE06, in our DFT code (97 atoms): 173 s on 16 vCPUs (AMD EPYC).", "elastic bands in r²SCAN and then in HSE06, with their ends' relaxations, in our DFT code, 2 runs (97 atoms): 583 to 877 s each on 16 vCPUs (AMD EPYC).", "HSE06 single point, in our DFT code (97 atoms): 107 s on 16 vCPUs (AMD EPYC).", "r²SCAN single points that test a closed shell against spin-polarised states, in our DFT code, 3 runs (97 to 241 atoms): 95 to 301 s each on 16 vCPUs (AMD EPYC)."]}